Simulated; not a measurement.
{"formula": "LaRuGa4", "space_group": "Pmma", "property": "optical response and colour of a metal", "method": {"name": "r²SCAN", "program": "dft", "known_error": "In our tests on 21 metals, its reflectance near 633 nm missed the measured one by 4 percentage points in the median, but by 19 to 28 in copper, TiN and AuAl₂, and in an earlier test by 38 in VN."}, "notes": ["The spectrum is that of independent particles, without local fields or spin–orbit coupling. The free electrons' damping isn't calculated, but taken as 0.1 eV. The transitions between bands are smeared by 0.1 eV, and their lifetimes, which would smooth peaks and dips, are left out.", "A reflectance is a flat surface's at normal incidence, and the colour is that of its mirror reflection in daylight. They and ε are means over polarisations. The film is free-standing and has that mean ε, and the sunlight is AM1.5G. The sphere is far smaller than the wavelength, and a value for a range is a mean over photon energy. The dip is the lowest clear local minimum from 390 to 750 nm, and its place is only rough.", "r²SCAN misplaces the f levels of La, so the transitions from or to them are unreliable.", "The lowest plasmon is taken as the first energy at which ε₁ rises through zero with an ε₂ under 2, or under 5 if that zero is sharp. The strongest peak of energy loss can lie far higher. Over 8 eV ε₁ often grazes zero, so the plasmon can be many eV wide, and another zero could have counted. Its energy hasn't been tested against measurement."], "values": {"unscreened_plasma_energy_of_free_electrons_eV": 3.52, "least_unscreened_plasma_energy_over_polarisations_eV": 3.14, "polarisation_of_plasmon_and_onset": "along b", "lowest_plasmon_eV": 14.1, "interband_onset_eV": null, "reflectance_percent": {"450 nm": 49, "550 nm": 55, "633 nm": 53, "650 nm": 52}, "permittivity_at_633_nm": {"ε1": 8.3, "ε2": 24}, "dip_in_reflectance": {"wavelength_nm": 670, "reflectance_percent": 52}, "interband_ε2": {"0.5 eV": 23, "0.75 eV": 20, "1 eV": 24, "1.25 eV": 26, "1.5 eV": 28, "2 eV": 25, "3 eV": 16, "5 eV": 11}, "colour_CIELAB": {"L*": 79, "a*": -2, "b*": 5, "C*": 5}, "sunlight_absorbed_by_an_opaque_piece_percent": 46, "daylight_through_a_10_nm_film_percent": 19, "width_of_hyperbolic_range_eV": 0.0, "absorption_of_a_small_sphere_in_water_um2_per_um3": {"400 to 700 nm": 13, "700 to 1350 nm": 4.4}, "mean_interband_ε2_from_800_to_2500_nm": 24}, "structure": {"cell": {"a": 7.712, "b": 4.173, "c": 7.083}, "sites": [["La", "2e", 0.25, 0, 0.371], ["Ru", "2e", 0.25, 0, 0.8051], ["Ga", "2a", 0, 0, 0], ["Ga", "2f", 0.25, 0.5, 0.0406], ["Ga", "4j", 0.0688, 0.5, 0.6903]], "relaxed_in": "r²SCAN", "starting_structure": "a calculated one from the Alexandria database"}, "ground_state": {"method": "r²SCAN", "program": "dft", "energy_above_hull_meV_per_atom": 48, "magnetic_order": "none"}, "notes_on_the_results": {"notes": ["The free electrons' plasma energy is 3.52 eV (3.1 along a, 4.2 along b and 3.2 along c). The plasmon is given for light polarised along b, where the crystal conducts best. That polarisation's ε₁ first rises through zero at 0.86 eV, but with an ε₂ of 21 that is too damped to count as a plasmon. The lowest zero that is sharp, or has little loss, is the plasmon at 14.10 eV.", "Up to 8 eV, the mean ε₂ of the transitions between bands has a local peak of 29 at 1.4 eV. For light polarised along b, the ε₂ of the transitions between bands is already over 1 at 0.3 eV, the lowest energy that is looked at, so no onset is given. A clear window, in which it stays under 1 just above the plasmon, is looked for only where the plasmon lies under 5 eV.", "At 633 nm, by axis, ε is 1.2 + 24i along a, 9.1 + 17i along b and 15 + 31i along c. Depending on the polarisation, it reflects 56% along a, 45% along b and 56% along c, a contrast of 11 points.", "The absorption of a small sphere of it in water has no strong, clear peak between 0.5 and 5 eV, but rises to 50 μm² per μm³ by 5 eV. The sphere's plasmon needs ε₁ near −3.5 and a small ε₂.", "From 2.18 eV to 3.14 eV, ε₁ is negative for one polarisation and positive for another, and that is the widest of several such stretches. But to count as hyperbolic it has to be larger in size than ε₂ in both, and no such range is 0.05 eV wide. Within that stretch it comes nearest at 2.58 eV, where ε is 0.85 + 18i along a, 4.4 + 17i along b and −4.4 + 17i along c."]}, "run_times": {"this_property": ["r²SCAN single point with independent-particle optics (12 atoms, 270 k-points, 135-point k-mesh for the optics, 181 bands, k·p interpolation between the k-points): 2.2 min on 4 vCPUs (AMD EPYC)."]}}